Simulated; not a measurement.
{"formula": "La3IrSb", "space_group": "Pnma", "property": "Mössbauer parameters", "of": {"nucleus": "121Sb"}, "method": {"name": "r²SCAN+rVV10", "program": "dft", "known_error": "In our tests its isomer shifts missed 16 measured ones by 0.5 mm/s on average, and its quadrupole couplings missed 83 measured ones of various elements, three of them Sb's, by 10% in the median."}, "notes": ["The parameters are for atoms at rest. Velocities are for the γ ray of 37.13 keV. The coupling is eQVzz, for the ground level's tabulated quadrupole moment Q of −543 mb (Stone, IAEA, INDC(NDS)-0833, 2021).", "The isomer shift is against InSb, from the density at the nucleus by a straight line that is fitted to the measured shifts of 16 sites. In our tests that line put InSb itself at +0.47 mm/s, and not at zero. How well it ranks similar crystals hasn't been tested.", "Spin–orbit coupling is left out, which can move the gradients at and beside Ir and Sb. In our tests it moved some heavy elements' by next to nothing, and Bi's in Bi₂Se₃ by over half."], "caution": "The crystal's structure or ground state is in some doubt; see the notes after the results.", "values": {"sites": {"Sb": {"isomer_shift_mm_per_s": 1.33, "quadrupole_coupling_mm_per_s": 0.93, "Vzz_1e21_V_per_m2": -2.12, "asymmetry": 0.01, "Vzz_axis": "along a"}}}, "structure": {"cell": {"a": 8.486, "b": 4.68, "c": 15.293}, "sites": [["La", "4c", 0.0319, 0.25, 0.1], ["La", "4c", 0.1403, 0.25, 0.5069], ["La", "4c", 0.3097, 0.25, 0.7838], ["Ir", "4c", 0.1791, 0.25, 0.938], ["Sb", "4c", 0.4133, 0.25, 0.1786]], "relaxed_in": "r²SCAN+rVV10", "starting_structure": "a guess, made by putting other elements into another crystal's structure, and relaxing or resizing it with learned potentials"}, "ground_state": {"method": "r²SCAN+rVV10", "program": "dft", "energy_above_hull_meV_per_atom": 0, "magnetic_order": "none"}, "notes_on_the_results": {"notes": ["By Löwdin's projections, Sb's valence shell holds 1.54 s and 3.89 p electrons, of which the p orbital along the axis of Vzz holds 1.31 electrons, and the two across it 1.29 each on average. These counts move charge from anions to cations, so they compare only between sites with like neighbours, and to about 0.03 electron. In our tests an imbalance of under 0.2 electron followed the gradient poorly. In a few test crystals an s electron was worth about −19 mm/s of shift, and a p electron +1.", "The remaining notes are on the crystal's structure and ground state.", "Learned potentials relaxed some other structures of this formula and put them higher, and DFT didn't calculate them, so one may still be lower."]}, "run_times": {"this_property": ["r²SCAN+rVV10 single point with electric field gradients, 2 runs (20 atoms): 24 s (162 k-points) and 75 s (300 k-points) on 16 vCPUs.", "r²SCAN+rVV10 single point (20 atoms, 162 k-points): 95 s on 16 vCPUs (Intel Xeon).", "Together these used 52 vCPU-minutes."]}}